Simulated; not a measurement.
{"formula": "Rb3Ac2ScS6", "space_group": "C2/m", "property": "effective masses", "method": {"name": "r²SCAN+rVV10 without spin–orbit coupling or phonons, as the bare bands' conductivity masses, averaged over each edge's carriers at 300 K", "program": "The DFT code and BoltzTraP2 26.3.1", "known_error": "In our tests against HSE06 with spin–orbit coupling, r²SCAN's mean masses were 8% off for the electrons of 12 semiconductors and 13% off for the holes of nine, which were mostly too light."}, "notes": ["A carrier's mass is the harmonic mean over directions.", "The distance to the next band is the least at one k-point, among the states within 0.1 eV of the edge.", "Spin–orbit coupling on its heavy atoms can change the masses markedly.", "Coordinates of k are in the reciprocal axes of the conventional cell.", "The remaining notes are on the crystal's structure and ground state.", "The gap in r²SCAN+rVV10 is typically 20 to 30% too narrow, by our tests."], "values": {"electron_mass_mₑ": 0.72, "electron_masses_by_direction_mₑ": {"along b": 0.62, "at 13° from [101]": 0.66, "at 8° from [10−1]": 0.97}, "electron_density_of_states_mass_mₑ": 1.1, "effective_density_of_conduction_states_at_300_K_per_cm3": 2.9e+19, "conduction_bottom_at": "zone-boundary point k = (0, 1, 0)", "distance_to_the_next_conduction_band_eV": 0.31, "hole_mass_mₑ": 2.5, "hole_masses_by_direction_mₑ": {"at 4° from a": 1.8, "along b": 2.2, "at 4° from the normal to the ab plane": 5.8}, "hole_density_of_states_mass_mₑ": 3.8, "effective_density_of_valence_states_at_300_K_per_cm3": 1.9e+20, "valence_top_at": "Γ", "distance_to_the_next_valence_band_eV": 0.0}, "structure": {"cell": {"a": 7.347, "b": 12.721, "c": 8.003, "beta": 107.88}, "sites": [["Rb", "2a", 0, 0, 0], ["Rb", "4g", 0, 0.3309, 0], ["Sc", "2d", 0, 0.5, 0.5], ["Ac", "4h", 0, 0.1664, 0.5], ["S", "4i", 0.2646, 0, 0.6982], ["S", "8j", 0.217, 0.3489, 0.6977]], "relaxed_in": "r²SCAN+rVV10", "starting_structure": "a calculated one from the Alexandria database"}, "ground_state": {"method": "r²SCAN+rVV10", "program": "dft", "energy_above_hull_meV_per_atom": 42, "magnetic_order": "none"}, "run_times": {"this_property": ["r²SCAN+rVV10 single point with band energies, 6 runs (12 atoms, 3×3×3 k-mesh): from 18 s (bands at 55 k-points) to 51 s (bands at 320 k-points) on 16 vCPUs (Intel Xeon), summing to 3.2 min.", "BoltzTraP2, band interpolation and Boltzmann transport (12 atoms, 9 bands, 683 irreducible k-points): 27 s on 4 vCPUs (Intel Xeon).", "Together these used 54 vCPU-minutes."]}}